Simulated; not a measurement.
{"series": "Non-metal atoms through monolayer h-BN with no defect", "what_changes": "the atom", "about": "These values are gathered from the members' own records, and the series may have further members that aren't given here. A pair of members is compared in the methods that have both. The methods disagree on it if two put it in opposite orders, each by more than any stated margin, and it's otherwise too close to tell if one is within that margin. Signs are counted likewise. A percentage is null where the mean size is within the margin. Agreement between methods doesn't show that they're right.", "quantities": [{"quantity": "the barrier for one neutral atom to pass through, from where it lands on the upper face (0 where it falls into the opening; a low one can hide a deep trap, as it leaves out the energy to get away), in eV", "methods_and_checks": ["Plane-wave PAW DFT in VASP 6.6.1, on a neutral, free-standing sheet. r²SCAN+rVV10 (in TaS₂ and NbS₂, rev-vdW-DF2) relaxed the minima and paths, which the learned potential PET-MAD-S 1.6 proposed, and the other functionals are single points at its structures. Energies are static, with no zero-point terms. This kind missed its only measured barrier: r²SCAN+rVV10 gives 4.2 eV for H through flat graphene, four times the 1.0 eV that one lab infers for it (Sun et al., arXiv:1912.09220), perhaps of another process. H's binding to graphene is within 3% of a value inferred from its lifetime on graphite, and Si's bond in graphene's vacancy within 4% of its imaged length. Six of seven observed sites or moments are right. The exception is H on h-BN, which is seen on B in a thin film, and here rests unbonded. Nothing is checked for the chalcogenides, or for a barrier at a defect. The search can miss a lower path or minimum. Two random cases that were searched again, harder and from another seed, gave the same within 1 meV, which is too few to say how often. The cell's size is still untested for atoms. The other functionals are at the main one's lattice constant, so part of their spread is strain. In graphene and h-BN, RPBE gains about 0.8 eV for each Å by which the sheet's bonds lengthen in all, which can be most of a low barrier, and rev-vdW-DF2 a third of that. "], "members": [{"member": "H", "note": "In r²SCAN+rVV10 the top lies 2.9 eV over the free atom, so a landed atom leaves the sheet more easily than it passes, unless leaving has as high a barrier, which wasn't calculated.", "r²SCAN+rVV10": 2.98, "HSE06+D3(BJ)": 3.21, "rev-vdW-DF2": 2.89, "RPBE+D3(0)": 2.82}, {"member": "B", "note": "In r²SCAN+rVV10 the top lies 1.3 eV over the free atom, so a landed atom leaves the sheet more easily than it passes, unless leaving has as high a barrier, which wasn't calculated. The guest is one of the sheet's own elements, so it can fill an empty site, or change places with one of the sheet's atoms. Only its own passage was searched, and such an exchange may be far easier, so no rate is given.", "r²SCAN+rVV10": 1.89, "HSE06+D3(BJ)": 2.05, "rev-vdW-DF2": 1.73, "RPBE+D3(0)": 1.59}, {"member": "C", "note": "A trap lies on the path, out of which the atom has to climb about 2.4 eV in r²SCAN+rVV10, more than the barrier from above. In r²SCAN+rVV10 the top lies 0.9 eV over the free atom, so a landed atom leaves the sheet more easily than it passes, unless leaving has as high a barrier, which wasn't calculated. In r²SCAN+rVV10 the cell's moment is 2 μB at the upper landing and 0 at the top, so the barrier assumes that the spin changes freely on the way.", "r²SCAN+rVV10": 1.95, "HSE06+D3(BJ)": 1.95, "rev-vdW-DF2": 1.61, "RPBE+D3(0)": 1.54}, {"member": "N", "note": "In r²SCAN+rVV10 the top lies 2.4 eV over the free atom, so a landed atom leaves the sheet more easily than it passes, unless leaving has as high a barrier, which wasn't calculated. The guest is one of the sheet's own elements, so it can fill an empty site, or change places with one of the sheet's atoms. Only its own passage was searched, and such an exchange may be far easier, so no rate is given. On this very path the guest pushes a like atom out of the lower face, and the highest point that was calculated before that lies only 0.6 eV over the landing, in r²SCAN+rVV10 on the quicker settings. So the element probably gets through far more easily than the barrier suggests, which is only that for the same atom to come out.", "r²SCAN+rVV10": 2.54, "HSE06+D3(BJ)": 2.62, "rev-vdW-DF2": 2.28, "RPBE+D3(0)": 2.28}, {"member": "O", "note": "In r²SCAN+rVV10 the top lies 2.2 eV over the free atom, so a landed atom leaves the sheet more easily than it passes, unless leaving has as high a barrier, which wasn't calculated.", "r²SCAN+rVV10": 3.71, "HSE06+D3(BJ)": 3.72, "rev-vdW-DF2": 3.57, "RPBE+D3(0)": 3.59}, {"member": "F", "note": "In r²SCAN+rVV10 the top lies 3.7 eV over the free atom, so a landed atom leaves the sheet more easily than it passes, unless leaving has as high a barrier, which wasn't calculated.", "r²SCAN+rVV10": 5.32, "HSE06+D3(BJ)": 5.2, "rev-vdW-DF2": 5.49, "RPBE+D3(0)": 5.37}, {"member": "Si", "note": "In r²SCAN+rVV10 the top lies 4.7 eV over the free atom, so a landed atom leaves the sheet more easily than it passes, unless leaving has as high a barrier, which wasn't calculated. In r²SCAN+rVV10 the cell's moment is 2 μB at the upper landing and 0 at the top, so the barrier assumes that the spin changes freely on the way.", "r²SCAN+rVV10": 5.47, "HSE06+D3(BJ)": 5.72, "rev-vdW-DF2": 5.12, "RPBE+D3(0)": 4.94}, {"member": "P", "note": "In r²SCAN+rVV10 the top lies 5.8 eV over the free atom, so a landed atom leaves the sheet more easily than it passes, unless leaving has as high a barrier, which wasn't calculated. In r²SCAN+rVV10 the cell's moment is 3 μB at the upper landing and 1 at the top, so the barrier assumes that the spin changes freely on the way. At the top of the path the guest has pulled one of the sheet's atoms from its place.", "r²SCAN+rVV10": 5.9, "HSE06+D3(BJ)": 5.95, "rev-vdW-DF2": 5.64, "RPBE+D3(0)": 5.75}, {"member": "S", "note": "In r²SCAN+rVV10 the top lies 5.9 eV over the free atom, so a landed atom leaves the sheet more easily than it passes, unless leaving has as high a barrier, which wasn't calculated.", "r²SCAN+rVV10": 6.61, "HSE06+D3(BJ)": 6.89, "rev-vdW-DF2": 6.26, "RPBE+D3(0)": 5.92}, {"member": "Cl", "note": "In r²SCAN+rVV10 the top lies 8.8 eV over the free atom, so a landed atom leaves the sheet more easily than it passes, unless leaving has as high a barrier, which wasn't calculated.", "r²SCAN+rVV10": 9.4, "HSE06+D3(BJ)": 9.69, "rev-vdW-DF2": 8.99, "RPBE+D3(0)": 8.61}, {"member": "Se", "note": "In r²SCAN+rVV10 the top lies 7.4 eV over the free atom, so a landed atom leaves the sheet more easily than it passes, unless leaving has as high a barrier, which wasn't calculated.", "r²SCAN+rVV10": 7.81, "HSE06+D3(BJ)": 8.1, "rev-vdW-DF2": 7.41, "RPBE+D3(0)": 7.04}, {"member": "Br", "note": "In r²SCAN+rVV10 the top lies 10.1 eV over the free atom, so a landed atom leaves the sheet more easily than it passes, unless leaving has as high a barrier, which wasn't calculated.", "r²SCAN+rVV10": 10.59, "HSE06+D3(BJ)": 10.9, "rev-vdW-DF2": 10.02, "RPBE+D3(0)": 9.72}], "agreement": {"margin": 0.1, "all methods": {"on_each_member's_sign": {"agree": 12, "disagree": 0}, "on_each_pair's_order": {"agree": 64, "disagree": 1, "too_close_to_tell": 1}}, "HSE06+D3(BJ) against r²SCAN+rVV10": {"on_each_member's_sign": {"agree": 12, "disagree": 0}, "on_each_pair's_order": {"agree": 65, "disagree": 0, "too_close_to_tell": 1}, "mean_difference": 0.152, "mean_absolute_difference_as_percent_of_the_mean_size": 3.2, "mean_absolute_difference_in_changes_between_members_as_percent_of_their_mean_size": 4.9}, "rev-vdW-DF2 against r²SCAN+rVV10": {"on_each_member's_sign": {"agree": 12, "disagree": 0}, "on_each_pair's_order": {"agree": 64, "disagree": 1, "too_close_to_tell": 1}, "mean_difference": -0.263, "mean_absolute_difference_as_percent_of_the_mean_size": 5.5, "mean_absolute_difference_in_changes_between_members_as_percent_of_their_mean_size": 6.3}, "RPBE+D3(0) against r²SCAN+rVV10": {"on_each_member's_sign": {"agree": 12, "disagree": 0}, "on_each_pair's_order": {"agree": 64, "disagree": 1, "too_close_to_tell": 1}, "mean_difference": -0.417, "mean_absolute_difference_as_percent_of_the_mean_size": 7.9, "mean_absolute_difference_in_changes_between_members_as_percent_of_their_mean_size": 10.7}}}, {"quantity": "the atom's binding energy in the deepest minimum that was found at the opening with the sheet's atoms in their places, from the free atom (positive where it binds), in eV", "methods_and_checks": ["Plane-wave PAW DFT in VASP 6.6.1, on a neutral, free-standing sheet. r²SCAN+rVV10 (in TaS₂ and NbS₂, rev-vdW-DF2) relaxed the minima and paths, which the learned potential PET-MAD-S 1.6 proposed, and the other functionals are single points at its structures. Energies are static, with no zero-point terms. This kind missed its only measured barrier: r²SCAN+rVV10 gives 4.2 eV for H through flat graphene, four times the 1.0 eV that one lab infers for it (Sun et al., arXiv:1912.09220), perhaps of another process. H's binding to graphene is within 3% of a value inferred from its lifetime on graphite, and Si's bond in graphene's vacancy within 4% of its imaged length. Six of seven observed sites or moments are right. The exception is H on h-BN, which is seen on B in a thin film, and here rests unbonded. Nothing is checked for the chalcogenides, or for a barrier at a defect. The search can miss a lower path or minimum. Two random cases that were searched again, harder and from another seed, gave the same within 1 meV, which is too few to say how often. The cell's size is still untested for atoms. The other functionals are at the main one's lattice constant, so part of their spread is strain. In graphene and h-BN, RPBE gains about 0.8 eV for each Å by which the sheet's bonds lengthen in all, which can be most of a low barrier, and rev-vdW-DF2 a third of that. "], "members": [{"member": "H", "r²SCAN+rVV10": 0.07, "HSE06+D3(BJ)": 0.03, "rev-vdW-DF2": 0.07, "RPBE+D3(0)": 0.05}, {"member": "B", "r²SCAN+rVV10": 0.63, "HSE06+D3(BJ)": 0.59, "rev-vdW-DF2": 0.66, "RPBE+D3(0)": 0.57}, {"member": "C", "note": "In r²SCAN+rVV10 a minimum with an atom of the sheet out of its place lies 0.42 eV deeper.", "r²SCAN+rVV10": 1.06, "HSE06+D3(BJ)": 1.0, "rev-vdW-DF2": 1.15, "RPBE+D3(0)": 1.03}, {"member": "N", "r²SCAN+rVV10": 0.18, "HSE06+D3(BJ)": 0.2, "rev-vdW-DF2": 0.52, "RPBE+D3(0)": 0.42}, {"member": "O", "r²SCAN+rVV10": 1.55, "HSE06+D3(BJ)": 1.4, "rev-vdW-DF2": 1.94, "RPBE+D3(0)": 1.6}, {"member": "F", "r²SCAN+rVV10": 1.63, "HSE06+D3(BJ)": 1.09, "rev-vdW-DF2": 2.08, "RPBE+D3(0)": 1.8}, {"member": "Si", "r²SCAN+rVV10": 0.75, "HSE06+D3(BJ)": 0.78, "rev-vdW-DF2": 0.77, "RPBE+D3(0)": 0.66}, {"member": "P", "note": "At the top of the path the guest has pulled one of the sheet's atoms from its place.", "r²SCAN+rVV10": 0.14, "HSE06+D3(BJ)": 0.16, "rev-vdW-DF2": 0.16, "RPBE+D3(0)": 0.14}, {"member": "S", "r²SCAN+rVV10": 0.75, "HSE06+D3(BJ)": 0.78, "rev-vdW-DF2": 0.97, "RPBE+D3(0)": 0.72}, {"member": "Cl", "r²SCAN+rVV10": 0.64, "HSE06+D3(BJ)": 0.5, "rev-vdW-DF2": 0.74, "RPBE+D3(0)": 0.62}, {"member": "Se", "r²SCAN+rVV10": 0.45, "HSE06+D3(BJ)": 0.48, "rev-vdW-DF2": 0.67, "RPBE+D3(0)": 0.41}, {"member": "Br", "r²SCAN+rVV10": 0.52, "HSE06+D3(BJ)": 0.43, "rev-vdW-DF2": 0.59, "RPBE+D3(0)": 0.48}], "agreement": {"margin": 0.1, "all methods": {"on_each_member's_sign": {"agree": 11, "disagree": 0, "too_close_to_tell": 1}, "on_each_pair's_order": {"agree": 49, "disagree": 1, "too_close_to_tell": 16}}, "HSE06+D3(BJ) against r²SCAN+rVV10": {"on_each_member's_sign": {"agree": 11, "disagree": 0, "too_close_to_tell": 1}, "on_each_pair's_order": {"agree": 57, "disagree": 0, "too_close_to_tell": 9}, "mean_difference": -0.0775, "mean_absolute_difference_as_percent_of_the_mean_size": 14.2, "mean_absolute_difference_in_changes_between_members_as_percent_of_their_mean_size": 25.8}, "rev-vdW-DF2 against r²SCAN+rVV10": {"on_each_member's_sign": {"agree": 11, "disagree": 0, "too_close_to_tell": 1}, "on_each_pair's_order": {"agree": 54, "disagree": 0, "too_close_to_tell": 12}, "mean_difference": 0.163, "mean_absolute_difference_as_percent_of_the_mean_size": 23.3, "mean_absolute_difference_in_changes_between_members_as_percent_of_their_mean_size": 31.2}, "RPBE+D3(0) against r²SCAN+rVV10": {"on_each_member's_sign": {"agree": 11, "disagree": 0, "too_close_to_tell": 1}, "on_each_pair's_order": {"agree": 54, "disagree": 0, "too_close_to_tell": 12}, "mean_difference": 0.0108, "mean_absolute_difference_as_percent_of_the_mean_size": 9.4, "mean_absolute_difference_in_changes_between_members_as_percent_of_their_mean_size": 17.2}}}]}